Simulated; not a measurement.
{"formula": "CaAu2GaAl", "space_group": "P4/nmm", "property": "plasma frequency and Fermi velocity", "method": {"name": "r²SCAN", "program": "The DFT code and BoltzTraP2 26.3.1", "known_error": "In our tests on 28 metals, its plasma frequencies missed the measured ones by 13% in the median and were mostly too high, most of all in the magnets Fe and FeSn, at 1.7 and 2.6 times the measured."}, "notes": ["BoltzTraP2 interpolated the bands from 252 irreducible k-points. The sums over the Fermi surface are at 300 K, without spin–orbit coupling. The plasma frequency is Drude's, unscreened. All electrons are taken to have one mean free path λ, which isn't calculated. Correlations that make electrons heavier are left out."], "caution": "The crystal's structure or ground state is in some doubt; see the notes after the results.", "values": {"plasma_frequency_eV": 5.3, "rms_fermi_velocity_1e5_m_per_s": 7.64, "resistivity_times_mean_free_path_1e-16_ohm_m2": 13.8, "lowest_plasma_frequency_eV": 2.68, "highest_plasma_frequency_eV": 6.21, "resistivity_times_mean_free_path_along_best_axis_1e-16_ohm_m2": 10.1, "resistivity_times_mean_free_path_along_worst_axis_1e-16_ohm_m2": 50.3}, "structure": {"origin_choice": 2, "cell": {"a": 4.385, "c": 10.511}, "sites": [["Ca", "2c", 0.25, 0.25, 0.2539], ["Au", "2a", 0.75, 0.25, 0], ["Au", "2c", 0.25, 0.25, 0.6373], ["Ga", "2b", 0.75, 0.25, 0.5], ["Al", "2c", 0.25, 0.25, 0.8736]], "relaxed_in": "r²SCAN", "starting_structure": "a calculated one from the Open Quantum Materials Database"}, "ground_state": {"method": "r²SCAN", "program": "dft", "energy_above_hull_meV_per_atom": 14, "magnetic_order": "none"}, "notes_on_the_results": {"notes": ["The plasma frequency is 6.21 eV in the ab plane and 2.68 along c, with a root mean square of 5.30. On their own k-mesh, these sums have 0.37 states per eV and atom at the Fermi level.", "The resistivity times λ is 10.1 × 10⁻¹⁶ Ω m² in the ab plane and 50.3 along c, with a harmonic mean of 13.8.", "The remaining notes are on the crystal's structure and ground state.", "Another structure of this formula, one from OQMD in space group P4/nmm too but with its atoms arranged differently, lies 13 meV per atom below the crystal."]}, "run_times": {"this_property": ["r²SCAN single point with band energies (10 atoms, 256 k-points, bands at 50 k-points): 19 s on 4 vCPUs (AMD EPYC).", "r²SCAN single point with band energies, 4 runs (10 atoms, 256 k-points): from 15 s (bands at 252 k-points) to 17 s (bands at 320 k-points) on 16 vCPUs (AMD EPYC), summing to 64 s.", "BoltzTraP2, band interpolation and Boltzmann transport, 3 runs (10 atoms, 8 bands): from 5 s (50 irreducible k-points) to 9 s (252 irreducible k-points) on 4 vCPUs (AMD EPYC), summing to 20 s.", "Together these used 20 vCPU-minutes."]}}